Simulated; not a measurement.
{"material": "amorphous SiO₂/largely crystalline HfO₂ with an oxide layer of 50% Ga and 50% V", "family": "dipole layers between amorphous silica and largely crystalline hafnia", "design": {"dopant": "V", "codopant": "Ga", "share": 50}, "added_cations_1e14_per_cm2": {"Ga": 3.63, "V": 3.63}, "method": "Learned potentials made this structure. NEP89 quenched the two films, and PET-MAD relaxed them, and then, with every mass set to 25 u, melted the middle of the stack at 5000 K, held it at 3200 K for 4.5 ps, cooled it to 1400 K in 9 ps and then to 100 K, and relaxed it. r²SCAN at 500 eV (PAW, Γ point, dipole correction) then relaxed it for up to 12 steps, towards 0.12 eV/Å. Atoms tagged 0 stayed where the potentials put them, and those tagged 2 moved as one body. The undoped stacks' and crystalline oxides' values were calculated beforehand in the DFT code, with the same PAW files. A threshold shift is the vacuum step of a blank, which is the same stack with a layer of HfO₂, less this stack's.", "check_against_measurements": "This method missed its check: for six elements, differences between mean shifts were 0.32 V off, where 0.25 was allowed and predicting no change gives 0.44. That supports a large change's direction, and not its size. The other quantities are unchecked. No measured shift was compared for Ga. No measured shift was compared for V.", "limits": "There is no silicon channel, gate metal or fixed charge, and the layer was put at the interface by hand. The potentials have no explicit long-range electrostatics. PET-MAD's energies favour large dipoles more than r²SCAN's do, so it probably exaggerates differences between layers. The slab's free faces can set its gap. The melt's height is fixed by an assumed volume for each oxide, which the added thickness mostly repeats.", "note": "This is one small glass. Its step scatters from glass to glass by 0.6 to 1.2 V, depending on the layer, so only the mean of many is a prediction. A state's shares are as the DFT code divides it among the atoms, and another division would give other shares.", "zero_of_the_shifts": "The blank only adds HfO₂ to HfO₂, which should shift nothing, yet its vacuum step lies 0.26 ± 0.05 V from that of the stack with no layer, for an unknown cause. So the zero of these shifts is unsure by about that much, and those from the blank were mostly more negative than the measured ones. This layer's mean shift is negative from the blank and positive from the stack with no layer, so the calculation doesn't show which way it moves a threshold.", "threshold_shift_of_all_cells_V": {"mean": -0.063, "standard_error": 0.073, "cells": 124, "mean_from_the_stack_with_no_layer": 0.216}, "r2SCAN": {"vacuum_step_hafnia_less_silica_eV": -1.776, "slab_gap_eV": 2.083, "highest_filled_state_shares": {"Si": 0.02, "O": 0.95, "Hf": 0.03, "V": 0.0, "Ga": 0.0}, "lowest_empty_state_shares": {"Si": 0.01, "O": 0.24, "Hf": 0.01, "V": 0.73, "Ga": 0.02}, "threshold_shift_V": -0.366, "largest_force_left_eV_per_angstrom": 0.088, "dopants": {"Ga": {"effective_coordination_number": 3.9, "oxygen_bond_angstrom": 1.834, "share_of_its_oxygens_on_Si": 0.25, "share_of_its_oxygens_on_Hf": 0.33}, "V": {"effective_coordination_number": 3.99, "oxygen_bond_angstrom": 1.742, "share_of_its_oxygens_on_Si": 0.17, "share_of_its_oxygens_on_Hf": 0.5}}, "Si_O_Si_bridges": 42, "oxygens_on_one_Si": 12, "O_O_bonds": 0}, "structure_from_the_learned_potentials": {"cell_angstrom": [10.5, 10.5, 29.0], "elements": "Si Si O O O Si O Si Si O O Si O O Si O O O O O O Si O O Si Si Si Si O O O Si O O O O Si O Si O O O O O Si O O O Si O O Si O Si O O Si O O O Si O Si O O O O O Si O Si O Hf O Hf O O O O O O O O O Hf Hf Hf Hf O O O O O O O Hf Hf Hf O O O O O Hf Hf O O O O Hf O Hf O O O Hf O Hf Hf O Hf O O Hf O O O O Hf Hf Hf O Hf O O O O O Hf O Hf O O O V V Ga O V O O O Ga O O O O O V O O O Ga Ga O O O O", "tags": "110100111011100001001011010000100110001000000011011111000101111100111011111111111121212121222112112221222221222212122122121212212121112121111222111111111111111111111111", "positions_angstrom": [[10.406, 3.657, 12.127], [5.732, 7.522, 9.354], [6.332, 1.3, 5.041], [2.972, 6.56, 12.293], [5.314, 8.679, 8.248], [4.929, 1.329, 5.894], [5.114, 3.551, 13.239], [7.87, 4.114, 10.409], [8.906, 2.046, 14.1], [9.841, 3.925, 6.768], [6.962, 5.342, 10.904], [2.263, 8.986, 19.061], [0.576, 7.066, 11.309], [1.359, 10.039, 5.287], [8.41, 9.022, 7.235], [3.289, 8.158, 5.468], [5.456, 6.79, 6.264], [9.298, 4.286, 11.133], [3.045, 9.826, 7.48], [9.927, 9.384, 6.806], [4.483, 6.604, 9.82], [8.284, 3.799, 7.229], [1.851, 0.874, 9.823], [9.735, 1.064, 15.081], [10.483, 0.13, 5.932], [9.898, 7.872, 12.063], [7.74, 1.018, 5.815], [6.879, 6.454, 6.958], [4.402, 2.863, 5.974], [0.426, 1.409, 6.802], [9.731, 0.775, 9.572], [3.821, 6.833, 6.247], [3.861, 0.31, 5.204], [4.171, 0.34, 14.106], [7.641, 2.325, 15.089], [8.003, 7.577, 6.63], [0.567, 2.962, 7.194], [3.082, 6.84, 7.725], [0.492, 1.741, 9.895], [7.867, 2.301, 6.802], [8.279, 9.181, 8.827], [9.19, 0.723, 5.061], [6.716, 6.516, 8.578], [3.444, 5.372, 5.62], [4.472, 10.071, 8.254], [1.948, 3.514, 6.619], [4.756, 6.82, 18.147], [4.236, 10.496, 9.813], [2.856, 9.693, 5.85], [0.505, 3.285, 18.773], [7.115, 2.769, 10.886], [3.404, 5.799, 8.926], [6.474, 7.943, 10.72], [7.247, 1.385, 11.677], [8.104, 3.951, 8.821], [0.556, 2.949, 8.812], [3.469, 4.04, 6.57], [8.542, 7.019, 12.137], [7.447, 10.14, 6.597], [5.438, 3.58, 16.655], [7.017, 6.748, 11.718], [2.611, 9.756, 11.826], [1.755, 5.961, 11.462], [0.427, 2.3, 11.404], [3.98, 4.497, 8.075], [5.157, 0.792, 7.428], [2.199, 5.485, 9.949], [7.419, 0.163, 10.663], [3.03, 0.431, 10.815], [7.414, 4.981, 6.533], [8.796, 10.049, 10.084], [9.613, 9.21, 11.193], [7.732, 6.43, 19.838], [2.539, 7.886, 20.268], [7.491, 1.045, 19.811], [3.417, 1.75, 11.801], [9.121, 2.442, 20.298], [7.342, 2.255, 18.216], [6.129, 5.228, 20.175], [9.231, 10.421, 20.117], [3.435, 2.053, 17.987], [5.498, 10.454, 19.497], [2.316, 9.501, 23.951], [5.791, 7.798, 20.244], [2.313, 2.817, 22.425], [2.413, 3.962, 18.415], [5.813, 8.066, 22.431], [9.297, 9.188, 18.486], [4.064, 6.662, 21.945], [5.782, 2.429, 20.224], [9.315, 9.497, 23.956], [7.563, 9.184, 22.138], [2.313, 1.44, 23.898], [9.35, 7.813, 20.25], [3.898, 8.385, 14.367], [4.066, 0.151, 23.523], [3.524, 7.076, 16.468], [8.615, 1.416, 16.707], [2.314, 6.691, 23.901], [0.564, 9.184, 22.135], [0.567, 6.663, 21.944], [9.358, 3.358, 16.938], [0.564, 3.934, 22.133], [5.814, 2.817, 22.425], [7.565, 0.15, 23.524], [2.311, 4.249, 23.952], [7.562, 6.664, 21.945], [2.314, 2.499, 20.304], [4.063, 1.413, 21.941], [7.564, 5.4, 23.524], [0.566, 1.412, 21.94], [9.314, 2.816, 22.425], [9.502, 5.275, 20.028], [5.815, 4.245, 23.954], [10.174, 0.714, 17.959], [4.063, 5.401, 23.526], [7.565, 1.412, 21.941], [5.807, 8.756, 18.33], [0.565, 5.4, 23.523], [9.314, 6.687, 23.898], [0.303, 1.459, 19.761], [4.064, 3.935, 22.137], [2.759, 5.308, 17.039], [9.314, 8.066, 22.429], [2.222, 10.495, 19.671], [4.067, 9.187, 22.134], [9.314, 1.436, 23.894], [1.601, 7.528, 15.802], [2.315, 8.067, 22.428], [3.939, 1.283, 19.836], [0.565, 0.151, 23.521], [5.386, 0.369, 16.478], [4.281, 6.12, 19.945], [9.804, 8.914, 16.413], [5.813, 9.495, 23.959], [6.087, 6.699, 13.006], [9.315, 4.247, 23.952], [3.72, 2.582, 14.94], [6.17, 3.837, 18.595], [1.441, 9.974, 14.793], [0.554, 6.583, 19.806], [5.815, 1.435, 23.893], [7.565, 3.935, 22.135], [5.811, 6.686, 23.9], [9.622, 4.414, 18.222], [5.325, 9.664, 15.161], [4.466, 1.914, 16.483], [9.797, 3.329, 13.588], [4.492, 1.954, 13.154], [10.321, 8.157, 13.617], [6.711, 9.679, 14.418], [4.248, 4.245, 19.11], [2.785, 9.686, 13.602], [7.658, 10.31, 17.951], [8.469, 1.339, 12.701], [4.3, 5.883, 14.955], [2.212, 5.417, 19.844], [3.345, 8.858, 17.88], [0.457, 8.634, 15.203], [1.146, 4.678, 12.253], [7.643, 7.834, 18.358], [0.101, 5.724, 17.83], [4.762, 4.159, 15.012], [4.358, 6.843, 13.351], [0.785, 8.403, 18.646], [5.414, 8.298, 16.324], [7.814, 5.0, 18.269], [5.87, 1.161, 12.51]]}, "structure_after_r2SCAN": {"cell_angstrom": [10.5, 10.5, 29.0], "elements": "Si Si O O O Si O Si Si O O Si O O Si O O O O O O Si O O Si Si Si Si O O O Si O O O O Si O Si O O O O O Si O O O Si O O Si O Si O O Si O O O Si O Si O O O O O Si O Si O Hf O Hf O O O O O O O O O Hf Hf Hf Hf O O O O O O O Hf Hf Hf O O O O O Hf Hf O O O O Hf O Hf O O O Hf O Hf Hf O Hf O O Hf O O O O Hf Hf Hf O Hf O O O O O Hf O Hf O O O V V Ga O V O O O Ga O O O O O V O O O Ga Ga O O O O", "tags": "110100111011100001001011010000100110001000000011011111000101111100111011111111111121212121222112112221222221222212122122121212212121112121111222111111111111111111111111", "positions_angstrom": [[10.403, 3.676, 12.099], [5.727, 7.52, 9.348], [6.332, 1.3, 5.041], [2.938, 6.586, 12.267], [5.314, 8.679, 8.248], [4.929, 1.329, 5.894], [5.069, 3.534, 13.176], [7.894, 4.131, 10.406], [8.912, 2.04, 14.065], [9.841, 3.925, 6.768], [6.974, 5.348, 10.904], [2.195, 8.937, 18.991], [0.546, 7.047, 11.266], [1.359, 10.039, 5.287], [8.41, 9.022, 7.235], [3.289, 8.158, 5.468], [5.456, 6.79, 6.264], [9.339, 4.337, 11.083], [3.045, 9.826, 7.48], [9.927, 9.384, 6.806], [4.485, 6.593, 9.816], [8.284, 3.799, 7.229], [1.834, 0.862, 9.805], [9.785, 1.127, 15.068], [10.483, 0.13, 5.932], [9.893, 7.875, 12.026], [7.74, 1.018, 5.815], [6.879, 6.454, 6.958], [4.402, 2.863, 5.974], [0.426, 1.409, 6.802], [9.718, 0.791, 9.564], [3.821, 6.833, 6.247], [3.861, 0.31, 5.204], [4.166, 0.288, 14.039], [7.61, 2.271, 15.028], [8.003, 7.577, 6.63], [0.567, 2.962, 7.194], [3.082, 6.84, 7.725], [0.487, 1.742, 9.887], [7.867, 2.301, 6.802], [8.279, 9.181, 8.827], [9.19, 0.723, 5.061], [6.716, 6.516, 8.578], [3.444, 5.372, 5.62], [4.472, 10.071, 8.254], [1.948, 3.514, 6.619], [4.702, 6.762, 18.072], [4.23, 10.486, 9.808], [2.856, 9.693, 5.85], [0.429, 3.286, 18.698], [7.182, 2.784, 10.94], [3.404, 5.796, 8.92], [6.461, 7.945, 10.718], [7.28, 1.373, 11.68], [8.104, 3.951, 8.821], [0.556, 2.949, 8.812], [3.469, 4.04, 6.57], [8.527, 7.046, 12.144], [7.447, 10.14, 6.597], [5.396, 3.523, 16.6], [7.01, 6.754, 11.711], [2.571, 9.725, 11.788], [1.736, 5.958, 11.436], [0.416, 2.306, 11.397], [3.98, 4.497, 8.075], [5.157, 0.792, 7.428], [2.194, 5.474, 9.934], [7.418, 0.168, 10.644], [3.009, 0.402, 10.788], [7.414, 4.981, 6.533], [8.796, 10.059, 10.07], [9.621, 9.218, 11.17], [7.639, 6.402, 19.763], [2.472, 7.831, 20.191], [7.428, 1.007, 19.737], [3.414, 1.71, 11.768], [9.055, 2.413, 20.232], [7.344, 2.267, 18.183], [6.048, 5.19, 20.111], [9.154, 10.384, 20.04], [3.38, 1.999, 17.914], [5.423, 10.412, 19.414], [2.237, 9.437, 23.878], [5.714, 7.752, 20.169], [2.234, 2.753, 22.352], [2.35, 3.907, 18.33], [5.734, 8.002, 22.358], [9.224, 9.153, 18.418], [3.985, 6.599, 21.872], [5.708, 2.385, 20.149], [9.236, 9.433, 23.883], [7.484, 9.121, 22.065], [2.234, 1.377, 23.825], [9.267, 7.768, 20.177], [3.86, 8.344, 14.323], [3.987, 0.088, 23.45], [3.473, 7.011, 16.396], [8.581, 1.402, 16.653], [2.235, 6.628, 23.828], [0.485, 9.12, 22.062], [0.488, 6.6, 21.871], [9.299, 3.373, 16.842], [0.485, 3.871, 22.06], [5.735, 2.754, 22.352], [7.486, 0.086, 23.451], [2.232, 4.186, 23.879], [7.483, 6.601, 21.872], [2.242, 2.454, 20.224], [3.984, 1.35, 21.868], [7.485, 5.337, 23.451], [0.487, 1.349, 21.867], [9.235, 2.753, 22.352], [9.419, 5.232, 19.966], [5.736, 4.182, 23.882], [10.128, 0.71, 17.907], [3.984, 5.337, 23.453], [7.486, 1.349, 21.868], [5.719, 8.714, 18.248], [0.486, 5.336, 23.45], [9.235, 6.624, 23.825], [0.24, 1.457, 19.686], [3.985, 3.871, 22.064], [2.696, 5.256, 16.96], [9.235, 8.003, 22.356], [2.168, 10.441, 19.605], [3.988, 9.123, 22.061], [9.235, 1.373, 23.821], [1.555, 7.52, 15.766], [2.236, 8.004, 22.355], [3.869, 1.226, 19.769], [0.486, 0.088, 23.448], [5.348, 0.308, 16.413], [4.191, 6.078, 19.869], [9.751, 8.941, 16.338], [5.734, 9.431, 23.886], [6.071, 6.692, 12.995], [9.236, 4.184, 23.88], [3.714, 2.522, 14.871], [6.102, 3.807, 18.54], [1.435, 9.973, 14.772], [0.465, 6.538, 19.739], [5.736, 1.371, 23.82], [7.486, 3.871, 22.062], [5.732, 6.622, 23.827], [9.525, 4.41, 18.141], [5.293, 9.601, 15.094], [4.424, 1.85, 16.424], [9.732, 3.356, 13.535], [4.489, 1.915, 13.112], [10.354, 8.16, 13.568], [6.674, 9.614, 14.341], [4.17, 4.206, 19.044], [2.759, 9.654, 13.558], [7.609, 10.307, 17.877], [8.504, 1.263, 12.699], [4.266, 5.822, 14.9], [2.121, 5.378, 19.736], [3.285, 8.798, 17.817], [0.435, 8.641, 15.163], [1.149, 4.684, 12.256], [7.564, 7.824, 18.293], [-0.03, 5.742, 17.755], [4.752, 4.107, 14.953], [4.34, 6.802, 13.311], [0.708, 8.377, 18.594], [5.381, 8.228, 16.246], [7.725, 5.001, 18.189], [5.894, 1.156, 12.5]]}, "run_times": ["melt and quench of 2 cells with the learned potential PET-MAD, 64 runs (168 atoms): 2,579 to 6,578 s each on 4 vCPUs (AMD EPYC, Intel Xeon).", "r²SCAN relaxation, 128 runs (168 atoms): 126 to 1,663 s each on 16 vCPUs (AMD EPYC, Intel Xeon).", "HSE06 single point, 4 runs (168 atoms): 616 to 1,709 s each on 16 vCPUs (AMD EPYC, Intel Xeon)."]}